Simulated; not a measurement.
{"formula": "Tl2Cu2USe4", "space_group": "C2/m", "property": "band gap", "method": {"name": "HSE06, without phonons or spin–orbit coupling", "program": "dft", "known_error": "We have no test on such magnets, and in our tests on four magnetic dioxides of actinides HSE06 missed the measured gap by 0.3 eV on average."}, "notes": ["The least direct gap is taken within one spin.", "Spin–orbit coupling, which is left out, may narrow this gap.", "In our tests on 202 insulators with thallium, it took 0.15 eV off the gap in the median, and up to 1.0.", "HSE06 with spin–orbit coupling isn't set up here for magnets.", "Coordinates of k are in the reciprocal axes of the conventional cell.", "The remaining notes are on the crystal's structure and ground state.", "A partly filled 5f shell has several states in r²SCAN, and a calculation can end in one that is up to 0.1 eV per atom above the lowest, with another gap and another ranking of the magnetic orders.", "The ground state's moments on uranium are the spins alone, without the orbital moments that spin–orbit coupling brings. The real moments on uranium, and their order, may be quite different, or they may vanish.", "r²SCAN puts the filled 5f levels of uranium too high and the empty ones too low, so the real gap may be much wider than r²SCAN's.", "The ground state's two gaps alone don't show whether spin–orbit coupling has inverted the bands.", "r²SCAN+rVV10 can choose the wrong magnetic order, or give one to a crystal that really has none."], "values": {"band_gap_eV": 1.7, "gap_type": "indirect", "valence_top_at": "Γ", "conduction_bottom_at": "zone-boundary point k = (0.5, 0.5, 0)", "least_direct_gap_eV": 1.76, "least_direct_gap_at": "Γ", "band_gap_with_spin_orbit_eV": null}, "structure": {"cell": {"a": 14.67, "b": 4.058, "c": 7.881, "beta": 109.3}, "sites": [["Tl", "4i", 0.137, 0, 0.5671], ["Cu", "4i", 0.3158, 0, 0.0098], ["U", "2a", 0, 0, 0], ["Se", "4i", 0.2008, 0, 0.1808], ["Se", "4i", 0.4763, 0, 0.2369]], "relaxed_in": "r²SCAN+rVV10", "starting_structure": "a calculated one from the Alexandria database"}, "ground_state": {"method": "r²SCAN+rVV10", "program": "dft", "energy_above_hull_meV_per_atom": 1, "band_gap_eV": 0.31, "band_gap_with_spin_orbit_eV": 0.1, "magnetic_order": "ferromagnetic"}, "notes_on_the_results": {"notes": ["Both edges belong to the majority spin."]}, "run_times": {"this_property": ["HSE06 single point with band energies, 2 runs (9 atoms, 36 k-points, bands at 4 k-points, spin-polarised): 7.2 to 37 min each on 16 vCPUs (Intel Xeon).", "PBEsol+U single point, 2 runs (9 atoms, 12 k-points, spin-polarised): 12 to 59 s each on 4 vCPUs (Intel Xeon).", "PBEsol+U search for the lowest filling of the orbitals (9 atoms, 12 k-points, spin-polarised, light settings): 1.8 min on 4 vCPUs (Intel Xeon).", "Together these used 12 vCPU-hours."]}}